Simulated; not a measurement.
{"material": "amorphous La₅₉Hf₄₁ oxide", "nominal_atomic_percent": {"Hf": 15.16, "La": 21.81, "O": 63.03}, "how_its_cells_were_made": "The learned potential PET-MAD-S 1.6 cooled 6 melts of about 100 atoms (starting temperature 4300 to 4500 K) at 95 to 290 K/ps, with its pressure corrected to DFT's, to 45% of their starting temperature, and then to 300 K in a few ps. VASP, in r²SCAN+rVV10 without spin, then relaxed each glass's atoms and volume at 0 K. Springs kept the hot anions from pairing. So fast a quench leaves more disorder than a real glass has, and the composition may really crystallise or unmix.", "cell": "Number 4 of 6. One cell's values scatter about the glass's.", "atoms_in_the_cell": {"Hf": 15, "La": 22, "O": 63}, "structure": {"method": "A learned potential's quench, last relaxed in r²SCAN+rVV10 by our DFT code.", "cubic_cell_side_angstrom": 11.472, "positions_angstrom": {"Hf": [[1.6, 5.92, 8.55], [7.98, 4.62, 9.72], [4.5, 3.81, 7.8], [1.37, 4.15, 5.49], [7.22, 10.29, 0.73], [0.53, 0.46, 4.67], [8.11, 6.76, 1.49], [4.73, 7.05, 9.73], [3.38, 4.97, 1.35], [7.57, 3.66, 6.46], [0.47, 3.27, 2.61], [1.78, 8.08, 10.99], [7.6, 8.29, 4.63], [9.29, 4.66, 3.8], [4.44, 10.59, 10.78]], "La": [[10.18, 6.79, 6.75], [11.06, 5.4, 11.47], [10.02, 9.96, 2.62], [7.4, 1.38, 8.94], [1.55, 7.29, 3.33], [7.83, 7.98, 9.15], [5.78, 5.39, 3.78], [1.74, 10.84, 1.64], [10.41, 10.46, 10.06], [10.96, 2.89, 8.3], [4.78, 8.07, 1.66], [5.68, 10.2, 7.26], [7.8, 1.18, 4.0], [4.51, 10.5, 4.14], [2.71, 0.91, 7.23], [4.16, 2.42, 4.44], [9.4, 10.35, 6.44], [3.95, 7.22, 6.27], [2.15, 2.31, 10.58], [5.48, 2.15, 0.86], [1.47, 9.37, 7.8], [9.59, 1.99, 0.45]], "O": [[8.84, 6.04, 8.45], [8.22, 0.21, 1.69], [5.53, 4.24, 5.98], [3.54, 0.66, 0.27], [3.49, 6.59, 0.01], [0.73, 1.32, 2.79], [3.96, 10.76, 8.89], [0.38, 10.94, 6.45], [3.91, 2.26, 8.82], [7.13, 10.27, 4.84], [4.7, 3.79, 2.47], [6.29, 0.08, 10.83], [8.61, 6.29, 11.11], [0.27, 2.95, 0.63], [7.36, 2.91, 10.97], [1.18, 4.27, 9.63], [0.48, 6.87, 9.91], [11.01, 11.14, 0.76], [10.33, 8.93, 8.05], [9.93, 0.13, 4.38], [5.44, 7.92, 8.06], [3.01, 3.24, 6.47], [0.72, 8.0, 1.22], [2.16, 3.4, 3.74], [5.42, 10.29, 1.59], [3.18, 9.35, 0.27], [2.44, 5.85, 5.18], [9.73, 5.67, 2.03], [1.17, 7.31, 7.05], [3.68, 6.34, 2.8], [6.29, 6.09, 1.55], [3.07, 9.04, 3.03], [3.52, 9.41, 6.25], [6.32, 5.92, 9.81], [7.74, 8.68, 2.15], [9.67, 8.57, 4.62], [1.1, 9.71, 10.14], [9.55, 1.1, 9.72], [1.05, 1.23, 8.87], [4.87, 0.64, 6.19], [9.84, 2.96, 2.79], [8.73, 3.35, 8.16], [2.64, 0.47, 4.58], [7.77, 10.57, 8.22], [3.69, 5.53, 8.34], [2.81, 7.71, 9.15], [7.52, 3.59, 4.21], [9.8, 3.89, 10.42], [6.43, 3.65, 8.31], [9.11, 4.84, 5.83], [0.6, 10.12, 3.52], [7.91, 8.11, 6.56], [5.61, 8.69, 10.73], [8.59, 9.36, 11.06], [11.34, 4.77, 4.16], [0.49, 2.24, 5.82], [7.78, 1.71, 6.32], [1.44, 5.04, 1.68], [7.96, 6.37, 3.71], [0.41, 4.87, 7.18], [3.87, 3.6, 11.46], [5.59, 7.79, 4.51], [5.56, 1.13, 3.16]]}}, "density": {"method": "The volume that VASP's r²SCAN+rVV10 gave after the learned potential's quench.", "known_error": "It was 4% from the measured density (root mean square) in 45 oxide glasses and dense films.", "g_per_cm3": 7.41}, "thermal_conductivity": {"method": "Calculated by the harmonic theory of Allen and Feldman, in r²SCAN+rVV10 without spin, by our plane-wave PAW DFT code. That relaxed the cell's atoms again at its volume, to 0.003 eV/Å, and found its force constants by perturbation theory, at 500 eV and Γ. They were interpolated to 4×4×4 wavevectors, with the long-ranged forces of the Born charges. A mode's diffusivity sums its couplings to the others by the heat flux, and we gave that sum's delta function a Gaussian's standard deviation of 0.9 meV, which is four spacings of the lower half of the modes. The modes have Bose–Einstein statistics, and the structure is frozen at every temperature. Anharmonicity, the long free paths of sound waves, any electrons' heat and a film's interfaces are left out.", "known_error": "It usually reads low, and it failed its check on films. For about 55 bulk oxide glasses at room temperature, it gave a median 0.8 of the measured value, and 0.65 to 1.1 for eight in ten. About a quarter of those were measured as diffusivities, which we multiplied by our own heat capacities. For 19 oxide and nitride films the median was 0.8 too, but that range was 0.5 to 1.6, and it predicted the changes between one laboratory's films no better than assuming none. In–Zn and In–Ga–Zn oxides read 0.45 to 0.75, and no oxide of Hf or Zr could be checked. Other temperatures are nearly unchecked, and the cold values can be much lower still, as Si₃N₄'s was at 100 K.", "at_300_k_w_per_m_k": 0.764, "along_x_y_and_z_at_300_k_w_per_m_k": [0.776, 0.75, 0.765], "by_temperature_w_per_m_k": {"100 K": 0.421, "150 K": 0.561, "200 K": 0.657, "250 K": 0.72, "300 K": 0.764, "400 K": 0.815, "500 K": 0.842, "600 K": 0.858}}, "dielectric_response": {"method": "Perturbation theory in r²SCAN+rVV10 by our DFT code, on a shifted 2×2×2 mesh, with the ions' part from the harmonic modes at Γ. One soft mode can dominate that part in a cell.", "known_error": "These weren't themselves checked against measurements. In 356 oxide cells both constants were a median 2% above those of a method in VASP, whose static constant erred by about 25% against measured oxides. That one was 1.6 to 1.8 times too high for five of nine films with much La or Zr, and only 0.4 to 0.6 of the four highest measured constants, those of Nb₂O₅, SrTa₂O₆, LaLuO₃ and a bismuth borate.", "electronic_dielectric_constant": 4.28, "static_dielectric_constant": 26.6, "mean_born_charges_e": {"Hf": 4.73, "La": 4.13, "O": -2.57}}, "notes_on_the_results": {"remarks": ["1 of the 6 melts showed Bragg peaks at first, and ended amorphous only when cooled again, faster."]}, "run_times": ["r²SCAN+rVV10 relaxation, perturbation theory with a field and Allen–Feldman sums in our DFT code (100 atoms): 830 s on 16 vCPUs (AMD EPYC)."]}